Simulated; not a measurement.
{"formula": "Tl3VS4", "space_group": "I-43m", "property": "relaxed structure and ground state", "method": {"name": "PBE0", "program": "dft", "in_general": "The crystal is relaxed with density functional theory in a plane-wave PAW code, using PBE0, a hybrid functional with a quarter of exact exchange, with spin. DFT starts from a learned potential's guess (PET-MAD or PET-OMat) where that lies near the starting structure, and from the starting structure too where the guess goes far. A few collinear magnetic orders are tried wherever a moment survives, and the relaxation keeps the starting symmetry unless such an order lowers it. All this is at 0 K, for perfectly ordered crystals, without zero-point energy, spin–orbit coupling, a Hubbard U or long-range dispersion forces. Here r²SCAN relaxes each crystal first and searches its magnetic orders. PBE0 then relaxes it again on a coarser k-mesh, and its energy is corrected to the usual mesh by the change that r²SCAN shows between the two. In HSE06, where we tested it, that leaves an error of about 2 meV per atom in an insulator, and up to 20 in a metal. Where both functionals give a crystal no moments and a gap of over 0.15 eV, and r²SCAN shows that the coarser mesh displaces its structure, that is corrected in the same way.", "caveats": ["Spin–orbit coupling, which is left out, may narrow this gap. In our tests on 202 insulators with thallium, pooled over methods from PBE and r²SCAN to hybrids and G₀W₀, it took 0.15 eV off the gap in the median, and up to 1.0."]}, "values": {"volume_Å3_per_atom": 27.79, "density_g_per_cm3": 5.92, "band_gap_eV": 3.62, "least_direct_gap_eV": 3.62, "magnetic_order": "none"}, "structure": {"cell": {"a": 7.632}, "sites": [["Tl", "6b", 0, 0.5, 0.5], ["V", "2a", 0, 0, 0], ["S", "8c", 0.1617, 0.1617, 0.1617]], "relaxed_in": "PBE0", "starting_structure": "a measured one from the Crystallography Open Database", "before_relaxation": {"space_group": "I-43m", "cell": {"a": 7.504}, "sites": [["Tl", "6b", 0, 0.5, 0.5], ["V", "2a", 0, 0, 0], ["S", "8c", 0.167, 0.167, 0.167]]}}, "measured": ["Measured at an unlisted temperature: a = 7.504 Å (Comptes Rendus Hebdomadaires des Seances de l'Academie des Sciences, Serie C, Sciences Chimiques 287, 47, 1978; COD 1530958). The relaxed volume is 5.2% larger. In the measured cell, the relaxed fractional coordinates put every atom within 0.07 Å of its measured place."], "notes_on_the_results": {"notes": ["Relaxed Tl₃VS₄: space group I-43m, 8 atoms in the primitive cell, 27.79 Å³ per atom, 5.92 g/cm³", "Neighbours: Tl has 4 S at 3.12 Å [TlS₄, with angles of 68 and 133°]. V has 4 S at 2.14 Å [VS₄ tetrahedron]. S has 1 V at 2.14 Å and 3 Tl at 3.12 Å. The shortest Tl–Tl distance is 3.82 Å and Tl–V 3.82 Å.", "Formation energy: −0.694 eV per atom, from hcp Tl (space group P6_3/mmc), bcc V (space group Im-3m) and orthorhombic S₈ (space group Fddd).", "Magnetism: no moments.", "r²SCAN had relaxed the crystal to 27.33 Å³ per atom.", "Band gap (PBE0): 3.62 eV, direct, at N. Spin–orbit coupling, which is left out, may narrow this gap. In our tests on 202 insulators with thallium, pooled over methods from PBE and r²SCAN to hybrids and G₀W₀, it took 0.15 eV off the gap in the median, and up to 1.0. On this structure r²SCAN's gap is 2.27 eV, and direct."]}, "run_times": {"this_calculation": ["r²SCAN single point, 3 runs (8 atoms): from 4 s (3×3×3 k-mesh) to 10 s (4×4×4 k-mesh, spin-polarised) on 4 vCPUs (AMD EPYC), summing to 19 s.", "r²SCAN relaxation, 2 runs (8 atoms): 7 s (4×4×4 k-mesh, 5 steps) and 7 s (6×6×6 k-mesh, 2 steps) on 4 vCPUs (AMD EPYC).", "PBE0 relaxation (8 atoms, 3×3×3 k-mesh, 5 steps): 17 s on 16 vCPUs (AMD EPYC).", "r²SCAN single point with band energies, 2 runs (8 atoms, 4×4×4 k-mesh): 7 s (bands at 32 k-points) and 8 s (bands at 37 k-points) on 4 vCPUs (AMD EPYC).", "PBE0 single point with band energies (8 atoms, 4×4×4 k-mesh, bands at 1 k-point): 23 s on 16 vCPUs (AMD EPYC).", "Together these used 14 vCPU-minutes."]}}